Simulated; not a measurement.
{"property": "formation energy and charge levels of a defect in a 2D semiconductor or insulator", "host": "monolayer MoS₂ (2H)", "formula": "MoS2", "defect": "vanadium (V) on a site of Mo beside P on a site of S", "symbol": "V_Mo–P_S", "series": ["Atoms on a site of Mo, beside P on a site of S, in monolayer MoS₂, with what is put in changing", "Monolayers with V on the site of a cation beside P on the site of an anion, with the host changing"], "method": "Plane-wave PAW DFT in our DFT code, on a free-standing monolayer that repeats only in its plane, with no symmetry and no vibrations. r²SCAN+rVV10 made 85 rough relaxations in a cell of 48 sites at one k-point, from different sites, remade bonds, random moves and net spins, and from the lowest neutral shapes among 120 relaxations in a learned potential. The search had no starts from the learned potential PET-MAD. In 3,051 other cases its starts gave a neutral form over 0.1 eV (4% of a typical gap) below the other first starts' in 1.0%, and such a form of another defect in 2.4%. That test covered only neutral states. r²SCAN+rVV10 relaxed the lowest few at each charge in the main cell of 108 sites at Γ, and HSE06, which has no dispersion here, relaxed the lowest few of those, and each charge's shape at the next. r²SCAN+rVV10 also tried HSE06's lowest. rev-vdW-DF2 relaxed only r²SCAN+rVV10's lowest, or failing that HSE06's. Each of these three functionals has its own lattice, which is held. Forces were brought under 0.025 eV/Å. The charges from −2 to +2 were tried. The screened hybrid is a single point on HSE06's structure. It is r²SCAN with a share of exact exchange that follows the sheet's calculated screening, from 6% at short range to 100% at long range. Spin–orbit coupling is only in the values that name it, which are single points with any moment along the normal. Each listed charge's lowest state in the main cell was tested by our DFT code's search for lower electronic states. A charged cell is corrected to a lone defect by our own form of the dielectric-slab correction (after Komsa and others, Phys. Rev. X 4, 031044), with r²SCAN+rVV10's static polarisabilities and the far atoms' potentials.", "lab_check_and_known_error": "This kind missed its lab check for levels, sites and ionisation energies, and passed it for the type of doping. The levels were measured by tunnelling in Mo and W dichalcogenides on substrates, while these sheets are free, and are themselves uncertain by 0.1 to 0.35 eV. With spin–orbit shifts added, HSE06's one-electron levels missed 21 measured depths by 0.30 eV on average (14% of the gap, against a mark of 10%), mostly by being shallower, and ordered 87% of clearly different pairs rightly. Its charge transition levels missed 12 by 0.29 eV (15%), the screened hybrid's by 0.27 (14%), and both ordered only 55% rightly. HSE06 had the measured type of doping in 24 of 26 cases, and the site, shape or spin in 10 of 14, some of them measured on thicker crystals, and two hosts' ionisation energies missed by 3% on average. Before doubtful measurements were set aside those were 25 of 29, 10 of 15 and, for three hosts, 6%. No formation energy was checked against a measurement. In r²SCAN+rVV10, and mostly in Mo and W dichalcogenides, a cell about twice as large moved formation energies and levels by 0.02 eV on average (under 1% of the mean energy or gap), though a shallow carrier's can move by 0.2. In that functional VASP repeated 49 formation energies to 0.02 eV on average (0.7% of their mean size), and 99 levels to under 0.01 eV (0.3% of the gap). In 59 cases from across this kind, a search with three times the starts found an HSE06 state that was over 0.1 eV lower (4% of a typical gap) at 10 of 195 charges, by up to 0.85 eV, though at none in a Mo or W dichalcogenide.", "definitions": "A defect counts as named while its guests stay near their sites and no other atom leaves its own by most of a bond. Other defects of the same atoms, such as swaps, weren't searched in full. Charge transition levels are thermodynamic, between the lowest shapes and spins found at each charge, and include the weakly screened energy of charging a sheet in vacuum. Of the band gaps, only the screened hybrid's and G₀W₀'s have that energy too, so a level just beyond another method's edge (a negative depth) can be inside a free sheet's gap. The screened hybrid's depths can be a few tenths of an eV too large, as its gap is mostly wider than G₀W₀'s and lacks spin–orbit coupling. A substrate or a dielectric would narrow the gap, and make donors and acceptors shallower. A carrier spreads over the cell if its mean weight on the outer half of the atoms is over 60% of that on all. A charge that is only such a carrier isn't counted, and a method that doesn't hold a charge has no value for its levels. A defect that is positive at mid-gap acts as a donor, and one that is negative as an acceptor, while a neutral one may still be a deep trap. There two charges are given where a level lies within 0.1 eV, and a neutral defect's spread carrier counts as given up. The screening length is 2π times the in-plane polarisability. One-electron levels are Kohn–Sham eigenvalues above that method's valence band, aligned by the far atoms with no charge correction. They're among the ten bands on either side of the last filled one, less those that spread over the cell. Without spin or spin–orbit coupling each holds two electrons. HSE06's solid reservoirs have r²SCAN+rVV10's cells, which are scaled to its own minimum unless they hold layers, chains or molecules. In a limit that is rich in one of the host's elements, the monolayer sets the other's, and no further compound is considered. A method in which the monolayer is unstable against its elements has no such limits. Heights count from the bent sheet, and nearest atoms are in Å from the defect's middle, with z along the normal. Moments are Hirshfeld's. A small v is a vacancy.", "notes": ["HSE06 suits metals poorly, so its formation energies that rest on metallic vanadium are less sure, though the levels don't rest on that. In HSE06, r²SCAN+rVV10 and rev-vdW-DF2 that metal has a cohesion of about 3.5, 4.9 and 5.6 eV an atom.", "V_Mo–P_S(+1) is counted, in r²SCAN+rVV10 and the runs that start from it, with a net spin of 1 μB.", "V_Mo–P_S(+1) has another spin within 0.05 eV in HSE06, so its spin is undecided.", "At the charge +2, HSE06 didn't hold a further hole at the defect."], "host_values": {"lattice_constants_Å": {"HSE06": [3.15], "r²SCAN+rVV10": [3.172], "rev-vdW-DF2": [3.17]}, "bonds_in_HSE06_Å": {"Mo–S": [2.39]}, "band_gap_eV": {"HSE06": 2.22, "screened hybrid": 2.75, "r²SCAN+rVV10": 1.77, "rev-vdW-DF2": 1.73, "r²SCAN+rVV10 with spin–orbit coupling": 1.73, "G₀W₀ from r²SCAN, on HSE06's structure": 2.49}, "valence_band_from_the_vacuum_eV": {"HSE06": -6.38, "screened hybrid": -6.66, "r²SCAN+rVV10": -6.16, "rev-vdW-DF2": -6.16, "r²SCAN+rVV10 with spin–orbit coupling": -6.12}, "static_screening_length_in_r²SCAN+rVV10_Å": 42.2, "formation_energy_eV_per_formula_unit": {"HSE06": -2.92, "r²SCAN+rVV10": -2.78, "rev-vdW-DF2": -2.68}}, "formation_energy_when_neutral_eV": {"from non-magnetic bcc V, black P, bcc Mo and α-S": {"HSE06": 2.24, "r²SCAN+rVV10": 2.26, "rev-vdW-DF2": 2.26}, "on the two limits": "They are lower bounds, since a guest's own compounds with the host's elements may form first, which can raise them by several eV.", "Mo-rich, with V from non-magnetic bcc V and P from black P": {"HSE06": 0.78, "r²SCAN+rVV10": 0.87, "rev-vdW-DF2": 0.92}, "S-rich, with V from non-magnetic bcc V and P from black P": {"HSE06": -0.68, "r²SCAN+rVV10": -0.52, "rev-vdW-DF2": -0.42}}, "energy_to_part_it_into_its_two_neutral_defects_eV": {"HSE06": 0.12, "r²SCAN+rVV10": 0.03, "rev-vdW-DF2": 0.07}, "charge_with_the_Fermi_level_at_mid_gap": {"HSE06": "-1", "screened hybrid": "-1", "r²SCAN+rVV10": "-1", "rev-vdW-DF2": "-1"}, "charges_stable_within_the_gap": {"HSE06": [0, -1, -2], "screened hybrid": [1, 0, -1, -2]}, "charge_transition_levels": [{"transition": "(+1/0)", "caution": "Some of these results are doubtful; see the notes after them.", "from_the_vacuum_eV": {"HSE06": -6.5, "screened hybrid": -6.48, "r²SCAN+rVV10": -6.41, "rev-vdW-DF2": -6.4, "r²SCAN+rVV10 with spin–orbit coupling": -6.39}, "above_the_valence_band_eV": {"HSE06": -0.12, "screened hybrid": 0.18, "r²SCAN+rVV10": -0.25, "rev-vdW-DF2": -0.24, "r²SCAN+rVV10 with spin–orbit coupling": -0.27}, "below_the_conduction_band_eV": {"HSE06": 2.34, "screened hybrid": 2.57, "r²SCAN+rVV10": 2.02, "rev-vdW-DF2": 1.97, "r²SCAN+rVV10 with spin–orbit coupling": 2.0}, "notes_on_the_results": {"caution": ["At the charge +1, r²SCAN+rVV10 has another shape or spin than HSE06, and rev-vdW-DF2 starts from that."]}}, {"transition": "(0/-1)", "from_the_vacuum_eV": {"HSE06": -5.58, "screened hybrid": -5.58, "r²SCAN+rVV10": -5.55, "rev-vdW-DF2": -5.57, "r²SCAN+rVV10 with spin–orbit coupling": -5.54}, "above_the_valence_band_eV": {"HSE06": 0.8, "screened hybrid": 1.08, "r²SCAN+rVV10": 0.61, "rev-vdW-DF2": 0.59, "r²SCAN+rVV10 with spin–orbit coupling": 0.59}, "below_the_conduction_band_eV": {"HSE06": 1.42, "screened hybrid": 1.67, "r²SCAN+rVV10": 1.15, "rev-vdW-DF2": 1.14, "r²SCAN+rVV10 with spin–orbit coupling": 1.14}}, {"transition": "(-1/-2)", "from_the_vacuum_eV": {"HSE06": -4.44, "screened hybrid": -4.44, "r²SCAN+rVV10": -4.43, "rev-vdW-DF2": -4.51, "r²SCAN+rVV10 with spin–orbit coupling": -4.43}, "above_the_valence_band_eV": {"HSE06": 1.94, "screened hybrid": 2.22, "r²SCAN+rVV10": 1.73, "rev-vdW-DF2": 1.65, "r²SCAN+rVV10 with spin–orbit coupling": 1.69}, "below_the_conduction_band_eV": {"HSE06": 0.28, "screened hybrid": 0.54, "r²SCAN+rVV10": 0.04, "rev-vdW-DF2": 0.07, "r²SCAN+rVV10 with spin–orbit coupling": 0.04}}], "agreement_of_the_methods": "HSE06, r²SCAN+rVV10 and rev-vdW-DF2 agree on the sign of the formation energy from the elements, and span 0.02 eV, or 1% of the largest. HSE06, screened hybrid, r²SCAN+rVV10 and rev-vdW-DF2 agree on its charge at mid-gap. From the vacuum, the 4 functionals' (+1/0) levels span 0.10 eV, or 5% of HSE06's gap. From the vacuum, the 4 functionals' (0/-1) levels span 0.03 eV, or 1% of HSE06's gap. From the vacuum, the 4 functionals' (-1/-2) levels span 0.08 eV, or 4% of HSE06's gap.", "states": [{"charge": 1, "method": "HSE06", "net_spin_μB": 3, "structure": "One V lies on a site of Mo, with 5 S at 2.33 and 2.37 (×4) Å, 1 P at 2.40 Å and 6 Mo at 3.16 (×2) and 3.19 (×4) Å. One P lies on a site of S, with 1 V at 2.40 Å and 2 Mo at 2.42 Å. The two sites are 2.39 Å apart. The V and the P are 2.40 Å apart.", "largest_moments_μB": ["V 1.15", "Mo 0.23", "Mo 0.23", "Mo 0.22", "Mo 0.22", "Mo 0.21", "Mo 0.21"], "Bader_charges_e": ["V +1.42", "P -0.43"], "one_electron_levels_in_the_gap_eV": {"HSE06": ["1.95: up, empty, 53% on Mo, 26% on V, 18% on S", "0.44: down, empty, 62% on Mo, 27% on S, 9% on V", "0.56: down, empty, 54% on Mo, 29% on S, 13% on V", "0.90: down, empty, 44% on Mo, 27% on S, 16% on V, 13% on P"], "r²SCAN+rVV10 with spin–orbit coupling": ["0.11: empty", "0.27: empty", "0.37: empty", "1.59: empty"]}, "charge_correction_eV": 0.72, "nearest_atoms": ["V 0.00 -0.89 -0.06", "P 0.00 0.89 1.55", "S 0.00 0.90 -1.54", "S 1.55 -1.81 1.49", "S -1.55 -1.80 1.49", "S -1.58 -1.82 -1.54", "S 1.58 -1.82 -1.54", "Mo -1.57 1.85 -0.02", "Mo 1.57 1.85 -0.02", "S 3.14 0.91 1.54", "S -3.14 0.90 1.54", "S -1.57 3.65 1.55", "S 1.57 3.65 1.55", "Mo 1.61 -3.65 -0.02", "Mo 3.18 -0.92 -0.01", "Mo -1.61 -3.65 -0.02", "Mo -3.18 -0.92 -0.01"], "next_states_found": [{"higher_by_eV": {"HSE06": 0.01}, "net_spin_μB": 1, "structure": "One V lies 0.10 Å sideways from a site of Mo, with 1 P at 2.31 Å, 5 S at 2.34 (×4) and 2.39 Å and 6 Mo at 3.08 (×2), 3.18 (×2) and 3.32 (×2) Å. One P lies 0.19 Å inwards and 0.05 Å sideways from a site of S, with 1 V at 2.31 Å and 2 Mo at 2.36 Å. The two sites are 2.39 Å apart. The V and the P are 2.31 Å apart. Its moments are opposed (a broken-symmetry state), so this isn't a true gap between multiplets."}, {"higher_by_eV": {"HSE06": 0.05}, "net_spin_μB": 1, "structure": "One V lies on a site of Mo, with 1 P at 2.33 Å, 5 S at 2.35 Å and 6 Mo at 3.18 Å. One P lies 0.12 Å inwards from a site of S, with 1 V at 2.33 Å and 2 Mo at 2.34 Å. The two sites are 2.39 Å apart. The V and the P are 2.33 Å apart. Its moments are opposed (a broken-symmetry state), so this isn't a true gap between multiplets."}]}, {"charge": 0, "method": "HSE06", "net_spin_μB": 2, "structure": "One V lies on a site of Mo, with 5 S at 2.32, 2.35 (×3) and 2.37 Å, 1 P at 2.42 Å and 6 Mo at 3.12 (×2), 3.17 (×2) and 3.20 (×2) Å. One P lies on a site of S, with 2 Mo at 2.40 Å and 1 V at 2.42 Å. The two sites are 2.39 Å apart. The V and the P are 2.42 Å apart.", "largest_moments_μB": ["V 0.96", "Mo 0.23", "Mo 0.23", "P 0.14", "Mo 0.07", "Mo 0.07"], "Bader_charges_e": ["V +1.41", "P -0.42"], "one_electron_levels_in_the_gap_eV": {"HSE06": ["2.10: up, empty, 62% on Mo, 19% on V, 18% on S", "0.73: down, empty, 54% on Mo, 31% on S, 12% on V", "0.96: down, empty, 40% on Mo, 25% on S, 19% on P, 16% on V"], "r²SCAN+rVV10 with spin–orbit coupling": ["0.02: filled", "0.29: empty", "0.49: empty"]}, "nearest_atoms": ["V 0.00 -0.90 -0.06", "P 0.00 0.90 1.56", "S 1.55 -1.81 1.48", "S -1.55 -1.81 1.48", "S 0.00 0.88 -1.55", "S -1.57 -1.83 -1.54", "S 1.57 -1.83 -1.54", "Mo 1.57 1.79 -0.02", "Mo -1.57 1.79 -0.02", "S -1.57 3.62 1.54", "S 1.57 3.62 1.54", "S 3.15 0.89 1.55", "S -3.15 0.89 1.55", "Mo -3.17 -0.91 -0.01", "Mo 3.17 -0.91 -0.01", "Mo 1.61 -3.66 -0.02", "Mo -1.62 -3.66 -0.02"], "next_states_found": [{"higher_by_eV": {"HSE06": 0.08}, "net_spin_μB": 0, "structure": "One V lies on a site of Mo, with 5 S at 2.32 and 2.35 (×4) Å, 1 P at 2.41 Å and 6 Mo at 3.11 (×2), 3.17 (×2) and 3.21 (×2) Å. One P lies on a site of S, with 2 Mo at 2.40 Å and 1 V at 2.41 Å. The two sites are 2.39 Å apart. The V and the P are 2.41 Å apart. Its moments are opposed (a broken-symmetry state), so this isn't a true gap between multiplets."}, {"higher_by_eV": {"HSE06": 0.14}, "net_spin_μB": 0, "structure": "One V lies 0.06 Å sideways from a site of Mo, with 1 P at 2.31 Å, 5 S at 2.34 (×4) and 2.39 Å and 6 Mo at 3.12 (×2), 3.17 (×2) and 3.23 (×2) Å. One P lies 0.13 Å inwards from a site of S, with 1 V at 2.31 Å and 2 Mo at 2.34 Å. The two sites are 2.39 Å apart. The V and the P are 2.31 Å apart."}]}, {"charge": -1, "method": "HSE06", "net_spin_μB": 1, "structure": "One V lies on a site of Mo, with 5 S at 2.33 (×4) and 2.35 Å, 1 P at 2.45 Å and 6 Mo at 3.13 (×2) and 3.17 (×4) Å. One P lies on a site of S, with 2 Mo at 2.39 Å and 1 V at 2.45 Å. The two sites are 2.39 Å apart. The V and the P are 2.45 Å apart.", "largest_moments_μB": ["V 0.66", "P 0.15", "Mo 0.12", "Mo 0.12"], "Bader_charges_e": ["V +1.41", "P -0.44"], "one_electron_levels_in_the_gap_eV": {"HSE06": ["0.07: up, filled, 52% on Mo, 31% on S, 12% on V, 5% on P", "0.15 (×2): up, filled, 62% on Mo, 26% on S, 8% on V", "0.21 (×2): down, filled, 60% on Mo, 28% on S, 9% on V", "1.13: down, empty, 39% on Mo, 25% on S, 19% on P, 17% on V"], "r²SCAN+rVV10 with spin–orbit coupling": ["0.04: filled", "0.14 (×2): filled", "0.17: filled", "0.23: filled", "0.64: empty"]}, "charge_correction_eV": 0.77, "nearest_atoms": ["V 0.00 -0.93 -0.04", "P 0.00 0.93 1.56", "S 1.53 -1.79 1.50", "S -1.53 -1.79 1.50", "S 1.56 -1.80 -1.54", "S -1.56 -1.80 -1.54", "S 0.00 0.89 -1.53", "Mo 1.56 1.83 -0.01", "Mo -1.56 1.83 -0.01", "Mo 1.57 -3.64 -0.01", "Mo -1.57 -3.64 -0.01", "S 3.14 0.91 1.55", "S -3.14 0.91 1.55", "S -1.57 3.65 1.54", "S 1.57 3.65 1.54", "Mo 3.16 -0.89 0.00", "Mo -3.16 -0.89 0.00"]}, {"charge": -2, "method": "HSE06", "net_spin_μB": 0, "structure": "One V lies on a site of Mo, with 5 S at 2.33 Å, 1 P at 2.37 Å and 6 Mo at 3.15 (×4) and 3.16 (×2) Å. One P lies 0.05 Å sideways from a site of S, with 1 V at 2.37 Å and 2 Mo at 2.43 Å. The two sites are 2.39 Å apart. The V and the P are 2.37 Å apart.", "Bader_charges_e": ["V +1.41", "P -0.51"], "one_electron_levels_in_the_gap_eV": {"HSE06": ["0.03: filled, 39% on Mo, 29% on S, 25% on P, 6% on V", "0.35: filled, 61% on Mo, 27% on S, 9% on V", "0.42: filled, 51% on Mo, 28% on S, 11% on V, 9% on P", "0.53: filled, 37% on Mo, 25% on S, 22% on V, 15% on P"], "r²SCAN+rVV10 with spin–orbit coupling": ["0.07 (×2): filled", "0.29 (×2): filled", "0.40 (×2): filled", "0.55 (×2): filled"]}, "charge_correction_eV": 3.11, "nearest_atoms": ["V 0.00 -0.88 -0.03", "P 0.00 0.88 1.56", "S 1.52 -1.76 1.50", "S -1.52 -1.76 1.50", "S 0.00 0.89 -1.54", "S -1.55 -1.78 -1.54", "S 1.55 -1.78 -1.54", "Mo 1.57 1.84 -0.02", "Mo -1.57 1.84 -0.03", "S -1.56 3.64 1.53", "S 1.56 3.64 1.54", "S 3.13 0.93 1.53", "S -3.13 0.93 1.53", "Mo -1.57 -3.61 -0.01", "Mo 1.57 -3.62 -0.01", "Mo 3.15 -0.89 -0.01", "Mo -3.15 -0.89 -0.01"]}], "lowest_neutral_shapes_of_the_search": [{"method": "r²SCAN+rVV10, roughly, in the small cell", "above_the_lowest_eV": 0.0, "net_spin_μB": 2, "structure": "One V lies on a site of Mo, with 5 S at 2.34, 2.37 (×3) and 2.38 Å, 1 P at 2.42 Å and 6 Mo at 3.13 (×2), 3.19 (×2) and 3.21 (×2) Å. One P lies on a site of S, with 2 Mo at 2.41 Å and 1 V at 2.42 Å. The two sites are 2.40 Å apart. The V and the P are 2.41 Å apart."}, {"method": "r²SCAN+rVV10, roughly, in the small cell", "above_the_lowest_eV": 0.21, "net_spin_μB": 0, "structure": "One V lies 0.22 Å sideways from a site of Mo, with 1 P at 2.22 Å, 5 S at 2.33 (×4) and 2.40 Å and 6 Mo at 3.01 (×2), 3.18 (×2) and 3.51 (×2) Å. One P lies 0.52 Å inwards and 0.10 Å sideways from a site of S, with 1 V at 2.22 Å, 2 Mo at 2.31 Å and 1 S at 2.40 Å. The two sites are 2.41 Å apart. The V and the P are 2.23 Å apart."}, {"method": "r²SCAN+rVV10, roughly, in the small cell", "above_the_lowest_eV": 1.36, "net_spin_μB": 4, "structure": "One V lies 0.22 Å sideways from a site of Mo, with 5 S at 2.33 (×2), 2.37 (×2) and 2.39 Å, 1 P at 2.39 Å and 6 Mo at 2.98, 3.04, 3.14, 3.29, 3.42 and 3.58 Å. One P lies 0.25 Å inwards and 0.07 Å sideways from a site of S, with 1 V at 2.39 Å and 2 Mo at 2.41 Å. The two sites are 2.40 Å apart. The V and the P are 2.39 Å apart."}], "run_times": ["r²SCAN+rVV10 single point in our DFT code (48 atoms): 16 s on 4 vCPUs (AMD EPYC).", "r²SCAN+rVV10 rough relaxations of the search, up to eight in turn, in our DFT code, 18 runs (48 atoms): 67 to 1,647 s each on 4 vCPUs (AMD EPYC 9755).", "relaxations with a learned potential, and not DFT (48 atoms): 6 s on one shared H100.", "r²SCAN+rVV10 single point in our DFT code, 6 runs (108 atoms): 25 to 110 s each on 16 vCPUs (AMD EPYC, AMD EPYC 9755, Intel Xeon 6975P-C).", "r²SCAN+rVV10 relaxation in our DFT code, 13 runs (108 atoms): 77 to 293 s each on 16 vCPUs (AMD EPYC 9755, Intel Xeon 6975P-C).", "HSE06 single point in our DFT code (108 atoms): 13 s on one H200.", "HSE06 relaxation in our DFT code, 10 runs (108 atoms): 15 to 44 s each on one H100.", "HSE06 search for a lower electronic state in our DFT code, 5 runs (108 atoms): 37 to 55 s each on one H100.", "r²SCAN+rVV10 search for a lower electronic state in our DFT code, 5 runs (108 atoms): 332 to 845 s each on 16 vCPUs (AMD EPYC 9755, Intel Xeon 6975P-C).", "screened hybrid single point in our DFT code (108 atoms): 22 s on one H200.", "screened hybrid single point with a search for a lower electronic state in our DFT code, 4 runs (108 atoms): 34 to 80 s each on one H100.", "rev-vdW-DF2 single point in our DFT code (108 atoms): 21 s on 16 vCPUs (AMD EPYC).", "rev-vdW-DF2 relaxation with a search for a lower electronic state in our DFT code, 4 runs (108 atoms): 87 to 255 s each on 16 vCPUs (AMD EPYC 9755).", "r²SCAN+rVV10 spin–orbit single point in our DFT code (108 atoms): 10 s on one H200.", "r²SCAN+rVV10 spin–orbit single point with a search for a lower electronic state in our DFT code, 4 runs (108 atoms): 19 to 38 s each on one H100."]}